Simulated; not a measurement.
{"formula": "K8SrPo6", "space_group": "I-42m", "property": "electric field gradients and quadrupole couplings", "method": {"name": "r²SCAN+rVV10", "program": "dft", "known_error": "In our tests on 74 crystals, 83 quadrupole couplings of various elements lay typically 10% from the measured ones, and within 25% four times in five, though small ones can be far off."}, "notes": ["The gradients are for atoms at rest. Vzz is the tensor's principal value of largest size. A coupling is the size of eQVzz/h, for the isotope's tabulated quadrupole moment Q (Stone, IAEA, INDC(NDS)-0833, 2021). A site's number counts its element's sites in the structure's order.", "Spin–orbit coupling is left out, which can move the gradients at and beside Po. In our tests it moved some heavy elements' by next to nothing, and Bi's in Bi₂Se₃ by over half.", "We haven't compared a gradient at Po1 and Po2 with measurement, so the known error doesn't cover it.", "The remaining notes are on the crystal's structure and ground state.", "Nearly all the compounds of Po from which the hull is built are copies of like elements' compounds, so a missing competing phase is likelier than usual."], "caution": "Some of these results are doubtful; see the notes after them.", "structure": {"cell": {"a": 13.761, "c": 6.366}, "sites": [["K", "16j", 0.088, 0.277, 0.2611], ["Sr", "2a", 0, 0, 0], ["Po", "4c", 0, 0.5, 0], ["Po", "8i", 0.1523, 0.1523, 0.7644]], "relaxed_in": "r²SCAN+rVV10", "starting_structure": "a guess, made by putting other elements into another crystal's structure, with its cell estimated from like compounds, by learned potentials and a fit to DFT's volumes"}, "values": {"sites": {"K": {"Vzz_1e21_V_per_m2": 0.67, "asymmetry": 0.71, "Vzz_axis": "at 34° to its shortest bond (to Po)", "isotope": "39K", "quadrupole_coupling_size_MHz": 0.977, "highest_NQR_line_MHz": 0.528}, "Sr": {"Vzz_1e21_V_per_m2": 5.03, "asymmetry": 0.0, "isotope": "87Sr", "quadrupole_coupling_size_MHz": 37.1, "highest_NQR_line_MHz": 6.18}, "Po1": {"Vzz_1e21_V_per_m2": 167, "asymmetry": 0.01}, "Po2": {"Vzz_1e21_V_per_m2": -2.54, "asymmetry": 0.98}}}, "ground_state": {"method": "r²SCAN+rVV10", "program": "dft", "energy_above_hull_meV_per_atom": 14, "magnetic_order": "none"}, "notes_on_the_results": {"notes": ["At Sr, Po1 and Po2, a coarser mesh of k-points may change the gradient by up to a quarter, or by 0.04 × 10²¹ V/m² where it is small.", "Where the asymmetry is near 1, Vzz's sign and axis say little.", "The remaining notes are on the crystal's structure and ground state.", "Spin–orbit coupling takes the ground state's density of states at the Fermi level from 0.32 to 0.13 per eV per atom."]}, "run_times": {"this_property": ["r²SCAN+rVV10 single point with electric field gradients, 2 runs (15 atoms): 43 s (160 k-points) and 54 s (320 k-points) on 16 vCPUs (Intel Xeon)."]}}